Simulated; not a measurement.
{"formula": "LaScCu2As4", "space_group": "P4mm", "property": "optical response and colour of a metal", "method": {"name": "r²SCAN", "program": "dft", "known_error": "In our tests on 21 metals, its reflectance near 633 nm missed the measured one by 4 percentage points in the median, but by 19 to 28 in copper, TiN and AuAl₂, and in an earlier test by 38 in VN."}, "notes": ["The spectrum is that of independent particles, without local fields or spin–orbit coupling. The free electrons' damping isn't calculated, but taken as 0.1 eV. The transitions between bands are smeared by 0.1 eV, and their lifetimes, which would smooth peaks and dips, are left out.", "A reflectance is a flat surface's at normal incidence, and the colour is that of its mirror reflection in daylight. They and ε are means over polarisations. The film is free-standing and has that mean ε, and the sunlight is AM1.5G. The sphere is far smaller than the wavelength, and a value for a range is a mean over photon energy. The dip is the lowest clear local minimum from 390 to 750 nm, and its place is only rough.", "r²SCAN puts the filled d bands of Cu too high, so any transitions from them begin too low, in a true metal by some tenths of an eV. r²SCAN misplaces the f levels of La, so the transitions from or to them are unreliable.", "The lowest plasmon is taken as the first energy at which ε₁ rises through zero with an ε₂ under 2, or under 5 if that zero is sharp. The strongest peak of energy loss can lie far higher. Over 8 eV ε₁ often grazes zero, so the plasmon can be many eV wide, and another zero could have counted. Its energy hasn't been tested against measurement."], "structure": {"cell": {"a": 3.887, "c": 9.988}, "sites": [["La", "1a", 0, 0, 0], ["Sc", "1b", 0.5, 0.5, 0.4712], ["Cu", "2c", 0.5, 0, 0.7181], ["As", "1a", 0, 0, 0.5639], ["As", "1b", 0.5, 0.5, 0.8718], ["As", "2c", 0.5, 0, 0.2534]], "relaxed_in": "r²SCAN", "starting_structure": "a calculated one from the Open Quantum Materials Database"}, "values": {"unscreened_plasma_energy_of_free_electrons_eV": 4.91, "least_unscreened_plasma_energy_over_polarisations_eV": 1.14, "polarisation_of_plasmon_and_onset": "across c", "lowest_plasmon_eV": 15.96, "interband_onset_eV": null, "reflectance_percent": {"450 nm": 48, "550 nm": 46, "633 nm": 46, "650 nm": 47}, "permittivity_at_633_nm": {"ε1": 5.1, "ε2": 14}, "dip_in_reflectance": {"wavelength_nm": 610, "reflectance_percent": 45}, "interband_ε2": {"0.5 eV": 40, "0.75 eV": 19, "1 eV": 14, "1.25 eV": 14, "1.5 eV": 15, "2 eV": 14, "3 eV": 15, "5 eV": 8.6}, "colour_CIELAB": {"L*": 74, "a*": 0, "b*": -2, "C*": 2}, "sunlight_absorbed_by_an_opaque_piece_percent": 45, "daylight_through_a_10_nm_film_percent": 28, "width_of_hyperbolic_range_eV": 0.82, "absorption_of_a_small_sphere_in_water_um2_per_um3": {"400 to 700 nm": 14, "700 to 1350 nm": 6.2}, "mean_interband_ε2_from_800_to_2500_nm": 18}, "ground_state": {"method": "r²SCAN", "program": "dft", "energy_above_hull_meV_per_atom": 35, "magnetic_order": "none"}, "notes_on_the_results": {"notes": ["The free electrons' plasma energy is 4.91 eV (6.0 across c and 1.1 along c). The plasmon is given for light polarised across c, where the crystal conducts best. That polarisation's ε₁ first rises through zero at 1.94 eV, but with an ε₂ of 13 that is too damped to count as a plasmon. The lowest zero that is sharp, or has little loss, is the plasmon at 15.96 eV.", "Up to 8 eV, the mean ε₂ of the transitions between bands has a local peak of 17 at 2.5 eV. For light polarised across c, the ε₂ of the transitions between bands is already over 1 at 0.3 eV, the lowest energy that is looked at, so no onset is given. A clear window, in which it stays under 1 just above the plasmon, is looked for only where the plasmon lies under 5 eV.", "The absorption of a small sphere of it in water has no strong, clear peak between 0.5 and 5 eV, but rises to 54 μm² per μm³ by 5 eV. The sphere's plasmon needs ε₁ near −3.5 and a small ε₂.", "From 0.32 eV to 1.14 eV the crystal is hyperbolic: ε₁ is negative for one polarisation and positive for another, and in both larger in size than ε₂. The loss matters least at 0.72 eV, where ε is −65 + 35i across c and 20 + 11i along c. Its lower end is set by the positive ε₁, and just beyond it ε is 15 + 15i along c. Its upper end is set by the negative ε₁, and just beyond it ε is −17 + 17i across c."]}, "run_times": {"this_property": ["r²SCAN single point with independent-particle optics (8 atoms, 384 k-points, 192-point k-mesh for the optics, 124 bands, k·p interpolation between the k-points): 92 s on 4 vCPUs (AMD EPYC)."]}}